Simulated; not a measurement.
{"formula": "Sc2Zr4Ge3C3", "space_group": "C2/c", "property": "electric field gradients and quadrupole couplings", "method": {"name": "r²SCAN", "program": "dft", "known_error": "In our tests on 74 crystals, 83 quadrupole couplings of various elements lay typically 10% from the measured ones, and within 25% four times in five, though small ones can be far off."}, "notes": ["The gradients are for atoms at rest. Vzz is the tensor's principal value of largest size. A coupling is the size of eQVzz/h, for the isotope's tabulated quadrupole moment Q (Stone, IAEA, INDC(NDS)-0833, 2021). A site's number counts its element's sites in the structure's order."], "values": {"sites": {"Sc": {"Vzz_1e21_V_per_m2": 1.98, "asymmetry": 0.18, "Vzz_axis": "at 84° to its shortest bond (to C)", "isotope": "45Sc", "quadrupole_coupling_size_MHz": 10.6, "highest_NQR_line_MHz": 2.25}, "Zr1": {"Vzz_1e21_V_per_m2": 4.53, "asymmetry": 0.19, "isotope": "91Zr", "quadrupole_coupling_size_MHz": 19.3, "highest_NQR_line_MHz": 5.75}, "Zr2": {"Vzz_1e21_V_per_m2": 3.6, "asymmetry": 0.09, "isotope": "91Zr", "quadrupole_coupling_size_MHz": 15.3, "highest_NQR_line_MHz": 4.59}, "Ge1": {"Vzz_1e21_V_per_m2": -21.8, "asymmetry": 0.57, "isotope": "73Ge", "quadrupole_coupling_size_MHz": 103, "highest_NQR_line_MHz": 16.7}, "Ge2": {"Vzz_1e21_V_per_m2": -20.5, "asymmetry": 0.44, "isotope": "73Ge", "quadrupole_coupling_size_MHz": 97.3, "highest_NQR_line_MHz": 16.0}, "C1": {"Vzz_1e21_V_per_m2": 0.48, "asymmetry": 0.55}, "C2": {"Vzz_1e21_V_per_m2": -0.3, "asymmetry": 0.69}}}, "structure": {"cell": {"a": 10.037, "b": 5.81, "c": 14.106, "beta": 103.78}, "sites": [["Sc", "8f", 0.0509, 0.0864, 0.9081], ["Zr", "8f", 0.1157, 0.4164, 0.0913], ["Zr", "8f", 0.2235, 0.4185, 0.4087], ["Ge", "4e", 0, 0.5297, 0.25], ["Ge", "8f", 0.145, 0.0997, 0.2506], ["C", "4c", 0.25, 0.25, 0], ["C", "8f", 0.0849, 0.2556, 0.5005]], "relaxed_in": "r²SCAN", "starting_structure": "a calculated one from the Open Quantum Materials Database"}, "ground_state": {"method": "r²SCAN", "program": "dft", "energy_above_hull_meV_per_atom": 76, "magnetic_order": "none"}, "notes_on_the_results": {"notes": ["At Zr1, Zr2, Ge1, Ge2, C1 and C2, a coarser mesh of k-points may change the gradient by up to a quarter, or by 0.04 × 10²¹ V/m² where it is small."]}, "run_times": {"this_property": ["r²SCAN single point with electric field gradients, 2 runs (24 atoms): 20 s (484 k-points) and 53 s (243 k-points) on 16 vCPUs."]}}